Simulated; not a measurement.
{"what": "Modifying a surface, as before an etch: added HCl, on bare wurtzite ZnO(10-10)", "coverage": "1 HCl molecule in the cell, which is 0.7 per nm², or 1/8 for each (1×1) cell of the unreconstructed face", "series": "The coverage changes, through 1, 2, 4, 6, 8 and 12 in the cell.", "method": "Plane-wave PAW DFT in our DFT code, with a smooth cutoff centred on 570 eV, a Γ-centred 2×2 mesh, a dipole correction, and Gaussian smearing of 0.02 eV, extrapolated to zero. Slabs and gases were relaxed in r²SCAN+rVV10. RPBE, rev-vdW-DF2 and HSE06 are single points on the r²SCAN+rVV10 structures and lattice, and of those only rev-vdW-DF2 has dispersion. The cell keeps the untreated lattice, so a modified layer can be strained. Energies have no zero-point, thermal or spin–orbit terms, and none is a barrier. Each slab's energy had a search for lower electronic states, spin-polarised ones included (a lighter one in HSE06). Each gas is the lowest of a few shapes, in each functional's own lowest spin, which needn't be the measured ground state.", "starting_surface": "Zn₆₄O₆₄, over 134.1 Å². The slab was cut from the bulk crystal, with 4 bilayers, of which the lowest 2 are held. Its back is bare and relaxed.", "search": "Basin hopping with short anneals, on the learned potentials PET-MAD-XS and PET-MAD-S (1.6), which have no spin, tried 5,916 structures, with the added atoms on the surface, in its bonds and beneath it. The lowest structures with other added elements were also tried here, first on a learned potential. The surface's own atoms could move, but none was added or lost. A structure didn't count if a molecule had come off (but for a hydride that hydrogen bonds hold), if two like added atoms had bonded, if one lay among the held atoms, or if it stood over 6 Å above the starting top. DFT calculated 12 of them and relaxed 6, with PET-MAD-S choosing the optimiser's steps. The lowest in this cell needn't be the real surface's form, nor one that it can reach.", "known_errors": "This surface's values haven't been checked against measurements. On elemental metals, r²SCAN+rVV10 overbound 14 measured adatoms by a mean 12% of their bonds (0.41 eV), and RPBE erred by 5%. Against nine measured enthalpies of reactions among main-group gases, the bare electronic energies were off by a mean 2% (0.16 eV) in r²SCAN+rVV10, 8% in RPBE, 5% in rev-vdW-DF2 and 2% in HSE06. Against four of tungsten's fluorides, which also lack spin–orbit coupling, r²SCAN+rVV10 overbound by a mean 7% (0.9 eV). Removal energies haven't been checked against measurements, and aren't etch rates. They can jump by several eV between coverages, with how well the hole heals. Of about 1,600 whose remaining atoms another calculation also reached, a fifth were over 10% lower with the rest in its lowest known form. RPBE's removal energies can be far below the others'. In one test each on Si, TiN and HfO₂, relaxing the slabs in RPBE at its own volume raised them by 1, 5 and 19% (up to 0.65 eV), which closed under a fifth of that difference. A second search, twice as hard and from another seed, ended over 0.05 eV a cell above or below the first in 3 of 78 plain overlayers, and in 33 of 76 rebuilt layers. Those 33 differed by a median 3% of the mean reaction energy (0.04 eV), and four by over 10%. On the same structures and one k-point, VASP differed from our DFT code by a mean 0.7% in both 173 reaction energies (0.01 eV) and 100 removal energies (0.03 eV).", "lowest_structure_in_r²SCAN+rVV10": "The added atoms lie on the surface, and break none of its back bonds. Still whole: 0 of the 1 HCl.", "reaction_energies_eV (negative is downhill)": [{"reaction": "HCl(g) → HCl(surface, split or whole)", "mean_from_the_starting_surface": {"r²SCAN+rVV10": -2.21, "RPBE": -1.63, "rev-vdW-DF2": -1.97, "HSE06": -1.99}, "methods_on_its_sign": "they agree"}], "the_modified_layer": {"about": "All in r²SCAN+rVV10, as means over each group. For the surface's own atoms, two numbers are the values before and after the modification. Bonds are judged by distance. A back bond joins two of the starting surface's atoms, other than H and terminal groups, and counts as broken once it's 25% longer or another atom has gone into it. ICOHP (more negative for a stronger covalent bond, and not a bond energy) and the bond order ICOBI come from our DFT code's own, still provisional projection, and compare only between bonds of the same elements. Bader's charges are left out where their basins are in doubt. Löwdin's depend on the projection, and show only trends.", "added_atoms": [{"atoms": "1 Cl, bonded to 2 Zn", "height_over_those_Å": 1.83, "Bader_charge_e": -0.63, "Löwdin_charge_e": -0.6, "Cl–Zn": {"length_Å": 2.376, "range_Å": [2.29, 2.46], "ICOHP_eV": -1.62, "ICOBI": 0.26}}, {"atoms": "1 H, bonded to 1 O", "height_over_those_Å": 0.93, "Bader_charge_e": 0.59, "Löwdin_charge_e": 0.41, "H–O": {"length_Å": 0.966, "ICOHP_eV": -9.32, "ICOBI": 0.79}}], "lowest_and_highest_added_atom_over_the_starting_top_Å": [0.9, 1.85], "mean_distance_to_the_nearest_like_added_atom_Å": {"Cl": 10.39, "H": 10.39}, "the_surface's_atoms": [{"atoms": "1 O, bonded to 1 H of the added atoms", "rise_Å": -0.03, "Bader_charge_e": [-1.24, -1.25], "change_of_Löwdin_charge_e": 0.24, "back_bonds_an_atom": {"before": 3.0, "kept": 3.0}, "kept_back_bonds": {"to": "Zn", "length_Å": [1.884, 2.043], "ICOHP_eV": [-2.56, -1.6], "ICOBI": [0.339, 0.19]}}, {"atoms": "2 Zn, bonded to 1 Cl of the added atoms", "rise_Å": 0.36, "Bader_charge_e": [1.24, 1.28], "change_of_Löwdin_charge_e": 0.0, "back_bonds_an_atom": {"before": 3.0, "kept": 3.0}, "kept_back_bonds": {"to": "O", "length_Å": [1.888, 1.97], "ICOHP_eV": [-2.41, -1.94], "ICOBI": [0.328, 0.249]}}], "broken_back_bonds_in_the_cell": 0}, "levels_eV": {"about": "The edges are the highest filled and lowest empty levels on the mesh, from the vacuum over the top face. The whole slab's are often states of its untreated back. They are a thin slab's, which may be surface states, and aren't the bulk's ionisation energy or electron affinity.", "edges": {"r²SCAN+rVV10": {"before": {"whole_slab": [-5.91, -4.65]}, "after": {"whole_slab": [-6.04, -4.75]}}, "HSE06": {"before": {"whole_slab": [-6.7, -4.17]}, "after": {"whole_slab": [-6.86, -4.3]}}}, "rise_of_the_vacuum_level_over_the_held_atoms'_potential": {"r²SCAN+rVV10": 0.11, "RPBE": 0.13, "rev-vdW-DF2": 0.09, "HSE06": 0.14}}, "other_structures": {"others_that_r²SCAN+rVV10_relaxed_to_within_0.01_to_0.2_eV_a_cell": 2, "some_with_other_sites_or_bonds (which needn't be the next lowest)": [{"r²SCAN+rVV10_energy_above_this_one_eV_a_cell": 0.14, "added_atoms": "1 Cl bonded to 1 Zn; 1 H bonded to 1 O. Broken bonds of the surface's own: 0."}, {"r²SCAN+rVV10_energy_above_this_one_eV_a_cell": 0.33, "added_atoms": "1 Cl bonded to 1 Zn; 1 H bonded to 1 O. Broken bonds of the surface's own: 1. New ones: 1."}]}, "structure": {"about": "Relaxed in r²SCAN+rVV10, in Cartesian Å, and without its 64 deepest atoms.", "cell": [[12.903, 0.0, 0.0], [0.0, 10.392, 0.0], [0.0, 0.0, 29.0]], "added": ["Cl 9.54 2.26 13.16", "H 8.15 4.75 12.22"], "others": ["O 4.86 4.56 11.35", "Zn 11.15 2.66 11.34", "Zn 8.18 2.44 11.33", "O 1.63 4.54 11.33", "O 11.28 4.55 11.31", "O 1.61 9.75 11.30", "O 11.28 9.70 11.30", "O 4.84 9.78 11.30", "O 8.07 4.51 11.29", "O 8.08 9.81 11.26", "Zn 1.57 2.72 11.01", "Zn 4.84 2.74 11.01", "Zn 1.60 7.94 10.96", "Zn 4.84 7.97 10.96", "Zn 11.28 7.90 10.96", "Zn 8.08 8.01 10.92", "Zn 12.88 10.38 10.53", "Zn 3.23 5.16 10.52", "Zn 12.90 5.12 10.52", "Zn 3.21 10.37 10.49", "Zn 6.44 0.01 10.48", "O 12.81 1.96 10.47", "Zn 9.72 0.01 10.45", "O 6.52 2.00 10.45", "Zn 6.38 5.18 10.42", "O 3.22 1.95 10.38", "O 6.47 7.13 10.37", "Zn 9.78 5.13 10.36", "O 3.24 7.13 10.36", "O 0.01 7.10 10.35", "O 9.65 7.09 10.34", "O 9.70 1.95 10.21", "O 3.24 4.54 8.57", "O 0.00 9.74 8.56", "O 0.00 4.52 8.56", "O 6.46 4.53 8.56", "O 6.45 9.75 8.55", "Zn 12.86 2.56 8.54", "O 3.22 9.74 8.54", "O 9.68 9.71 8.52", "Zn 6.49 2.56 8.51", "O 9.66 4.55 8.49", "Zn 3.22 2.58 8.45", "Zn 0.01 7.78 8.45", "Zn 3.22 7.77 8.44", "Zn 6.45 7.80 8.44", "Zn 9.68 7.76 8.42", "Zn 9.69 2.58 8.40", "Zn 1.61 5.14 7.65", "Zn 1.60 10.37 7.64", "Zn 11.30 10.35 7.64", "Zn 8.07 10.36 7.64", "Zn 4.83 5.15 7.64", "Zn 4.83 10.37 7.63", "Zn 11.32 5.15 7.63", "Zn 8.05 5.17 7.61", "O 1.59 1.95 7.59", "O 4.86 1.96 7.59", "O 4.84 7.12 7.56", "O 8.05 7.14 7.56", "O 1.62 7.12 7.56", "O 11.30 7.12 7.56", "O 8.05 1.93 7.54", "O 11.31 1.93 7.54"]}, "beyond_DFT": {"method": "The RPA is exact exchange and the random-phase approximation's correlation on PBEsol's orbitals, in our DFT code, as single points without spin on the r²SCAN+rVV10 structures, and rSE adds renormalised single excitations. The slabs have one shifted k-point, or 2×2 where that needed a large correction, and 10 Å or more of vacuum, and the response a cutoff of 200 eV, with our DFT code's own corrections for the mesh and that cutoff. A 2×2 mesh moved three such energies by at most 2%, and six with large corrections by 1 to 22% (about 0.02 eV at most). 400 eV moved three on Si(100) by about 1%. These values haven't been checked against measurements.", "k_mesh": "1×1", "reaction": "HCl(g) → HCl(surface, split or whole)", "mean_from_the_starting_surface_eV": {"RPA": -2.01, "RPA+rSE": -2.01}}, "run_times": ["r²SCAN+rVV10 relaxation of the starting surface in our DFT code, with other functionals' single points (128 atoms): 846 s on 16 vCPUs (AMD EPYC).", "r²SCAN+rVV10 relaxations of a gas in our DFT code, with other functionals' single points (2 atoms): 291 s on 8 vCPUs (AMD EPYC).", "relaxations with the treatment undone, on the learned potential PET-MAD-S (1.6): 23 s on 16 vCPUs (AMD EPYC).", "HSE06 single points in our DFT code, from r²SCAN+rVV10's states, 2 runs (128 to 130 atoms): 45 to 46 s each on one H200.", "basin hopping on the learned potentials PET-MAD-XS and PET-MAD-S (1.6), 2 runs (130 atoms): 1,020 to 1,516 s each on 16 vCPUs (AMD EPYC).", "r²SCAN+rVV10 relaxations of a coverage's candidates in our DFT code, with other functionals' single points (130 atoms): 2,973 s on 16 vCPUs (AMD EPYC).", "relaxations with a learned potential, and not DFT (130 atoms): 1 s on one shared H100.", "a look for atoms to remove, on the learned potential PET-MAD-S (1.6): 2 s on 16 vCPUs (AMD EPYC).", "the RPA on PBEsol's orbitals, in our DFT code, 2 runs (128 to 130 atoms): 57 to 58 s each on one H200.", "the RPA on PBEsol's orbitals, in our DFT code (2 atoms): 12 s on one H100."]}